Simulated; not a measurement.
{"formula": "Ba2ZrSe4", "space_group": "I4/mmm", "property": "electronic permittivity and Born charges", "method": {"name": "HSE06 perturbation theory, with the ions held, on the structure from r²SCAN+rVV10", "program": "dft", "known_error": "In our tests of HSE06 on 19 crystals without moments, the electronic permittivity was typically 2% from the measured one, and at worst 35% too low."}, "notes": ["The indices and the reflectance, at normal incidence, hold well below the gap and above the vibrations, and the polarisability is by Clausius and Mossotti's relation. A single permittivity is a mean over directions, and the single index and the reflectance follow from the mean electronic permittivity. The principal indices are listed lowest first, and the birefringence is their spread.", "Tensors have x along a and y in the plane of a and b, and a Born tensor is that of the atom at its site's listed position, with a row for each direction of the field. An element's sites are numbered in the structure's order.", "The structure's stability wasn't tested in HSE06."], "caution": "Some of these results are doubtful; see the notes after them.", "values": {"electronic_permittivity": 7.17, "refractive_index": 2.68, "principal_refractive_indices": [2.559, 2.736, 2.736], "birefringence": 0.176, "reflectance_below_the_gap": 0.208, "electronic_polarisability_Å3_per_formula_unit": 35.1, "electronic_permittivity_tensor": [[7.48, 0, 0], [0, 7.48, 0], [0, 0, 6.55]], "born_charges_e": [{"site": "Ba", "mean": 2.76, "tensor": [[2.61, 0, 0], [0, 2.61, 0], [0, 0, 3.05]]}, {"site": "Zr", "mean": 7.37, "tensor": [[8.33, 0, 0], [0, 8.33, 0], [0, 0, 5.45]]}, {"site": "Se1", "mean": -3.44, "tensor": [[-2.39, 0, 0], [0, -6.43, 0], [0, 0, -1.51]]}, {"site": "Se2", "mean": -3.0, "tensor": [[-2.36, 0, 0], [0, -2.36, 0], [0, 0, -4.26]]}]}, "structure": {"cell": {"a": 5.169, "c": 16.373}, "sites": [["Ba", "4e", 0, 0, 0.359], ["Zr", "2a", 0, 0, 0], ["Se", "4c", 0, 0.5, 0], ["Se", "4e", 0, 0, 0.1652]], "relaxed_in": "r²SCAN+rVV10", "starting_structure": "a calculated one, made by putting other elements into a structure from the Materials Project or the Crystallography Open Database and relaxing it with the learned potential PET-OMat"}, "ground_state": {"method": "r²SCAN+rVV10", "program": "dft", "energy_above_hull_meV_per_atom": 47, "magnetic_order": "none"}, "notes_on_the_results": {"notes": ["Those differ slightly, which adds to the error of any difference between the runs, and can by itself fail a check.", "The field's first k-mesh was too coarse, so HSE06's response is from a finer one.", "Where the gap without exact exchange is narrow or closed, as it is here, HSE06's electronic permittivity can be far off.", "The remaining notes are on the crystal's structure and ground state.", "At its size, the gap in r²SCAN+rVV10 is typically 20 to 40% too narrow, by our tests, and can be under half the real one."]}, "run_times": {"this_property": ["HSE06 single point (7 atoms, 36 k-points): 11 s on 16 vCPUs (AMD EPYC).", "HSE06 DFPT permittivity and Born charges with their ground state (7 atoms, 36 k-points): 9.2 min on 16 vCPUs (AMD EPYC).", "r²SCAN DFPT permittivity and Born charges with their ground state (7 atoms, 36 k-points): 82 s on 4 vCPUs (AMD EPYC).", "r²SCAN DFPT permittivity and Born charges with their ground state (7 atoms, 200 k-points, 600-point k-mesh for the density and further k-points of its own for the field's response): 60 s on 16 vCPUs (AMD EPYC).", "HSE06 DFPT permittivity and Born charges with their ground state (7 atoms, 147 k-points, further k-points of its own for the field's response): 3.6 min on 32 vCPUs (Intel Xeon).", "Together these used 4.7 vCPU-hours."]}}